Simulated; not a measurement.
{"film": "amorphous In–Ga oxide (In:Ga = 1:5)", "defect": "an oxygen vacancy", "method": "Plane-wave PAW DFT in VASP 6.6.1, with the potentials In_d, Ga_d_GW, Zn, O and H, at 450 eV, in a periodic amorphous cell of about 72 metal atoms, made self-consistent at the one k-point (¼, ¼, ¼). Each run begins with a rough one in PBEsol, which in a charged cell gives a BRMIX warning, as it starts from neutral atoms. Every run is a single point at a structure that r²SCAN relaxed in our DFT code, in a cell that a learned potential had quenched. A defect's structure is a minimum from a search about one site. It needn't be the lowest there, nor its charge the stable one. The cell has one defect for about 100 O, and a uniform background cancels any charge. Its O are matched to the perfect film's by the least movement, which also names any vacant site, and a distance from the defect is from the nearest of that site and its H. The O K edge is the absorption of X-rays by one O's 1s electron, in the dipole approximation, as the mean of three polarisations. The cell is made self-consistent, without spin, with a whole 1s electron or half of one taken from that O and from the cell, in the meta-GGA r²SCAN or LAK. With that density held, the empty levels are found at four special k-points. A line's energy is its level, plus the cost in total energy of the whole hole in the same functional, plus one constant for each method, which puts crystalline ZnO's highest peak at 537.6 eV, the median of seven published spectra, which span 1.1 eV. Lines are Gaussians, 1 eV wide at half height, and there are no vibrations or excitations of a second electron. Everything is for 528 to 548 eV. The edge is where the cross-section first reaches 0.25 Mb, the mean energy is weighted by it, and a peak is a maximum that stands out by 3% of the highest. An initial-state shift is the depth of r²SCAN's 1s level with no hole, less the mean in the perfect cell. For that, the levels of the half of the atoms that lie furthest from the defect are aligned with the perfect cell's. The O is the hydroxyl's, or at a vacancy the one within 4 Å whose level the vacancy changes most, up or down. It's compared with the O at the same site of the perfect film. A film's spectrum would be the mean over all its O. In, Ga and Zn count as bonded to O within 2.65, 2.35 and 2.5 Å, and to H within 2.45, 2.2 and 2.25, and H to O within 1.3.", "film's_making": "The film is modelled by 8 cubic, periodic and stoichiometric cells of 180 atoms, with no surface and no hydrogen of their own. A learned potential cooled each from a melt, at 10 K/ps from 1,900 to 700 K, at no pressure. r²SCAN relaxed the cells to zero pressure, though a cube keeps a shear stress of about 1 GPa, and aged them: it put a vacancy (neutral, and +2) or a proton at each O, or a hydride beside each metal atom, relaxed, undid that and relaxed again, and kept any form that was over 0.04 eV lower with no O–O or metal–metal bond. A wider search can still find lower ones. A sputtered or ALD film isn't made so, and its structure may differ.", "known_errors": "At three sites in r²SCAN with a whole hole, a 3×3×3 mesh in place of the four k-points changed the cross-section by 1% on average, and moved the edge and peaks by at most 0.1 eV, though a faint peak can come or go. No larger cell was tried, and no second code has repeated a spectrum.", "lab_check": "Six measured peaks of crystalline β-Ga₂O₃, In₂O₃ and Mg(OH)₂ were compared with our nearest ones. On the scale that we had fixed beforehand, from the highest peaks of ZnO and MgO, r²SCAN's with a whole hole were 1.0 eV off on average, or 30% of the peaks' spacing, which misses our bar of 15%. That matched different peaks of MgO, so after seeing the spectra we set the scale here on ZnO alone. On it the miss is 0.5 eV (15%) with a whole hole in either functional, which is no fresh test. Half a hole does as well on the oxides, but gives no separate first peak in the hydroxide. The heights weren't checked, and we found no measured spectrum of a film like these or of a defect.", "series": "O K edges: oxygen vacancies in amorphous In–Ga oxide (In:Ga = 1:5)", "cell": {"name": "cell 5, site 150", "atoms_with_no_defect": "In12 Ga60 O108", "side_Å": 12.96, "film's_density_g/cm³": 5.5}, "charge": "0", "metals_about_the_vacant_site_in_the_perfect_film": "Ga3", "atoms_within_4_Å_of_the_defect_or_described_below,_by_their_numbers_in_this_cell,_xyz_in_Å": "the vacant site: 0.00 0.00 0.00; Ga 52: -1.33 -0.77 -0.15; Ga 58: 0.68 -0.79 1.44; Ga 21: 1.49 0.91 -1.60; O 106: 2.54 0.32 -0.27; O 115: 0.61 2.43 -1.04; O 142: -2.60 0.76 -0.46; O 102: -1.12 -2.10 -1.53; Ga 53: -0.17 2.80 0.63; O 124: -1.37 1.89 1.75; O 178: 0.71 -0.25 -2.85; O 121: 1.66 -2.34 0.96; O 81: -2.54 -1.64 0.90; O 145: 2.28 -0.24 2.27; O 157: -0.37 -1.20 3.00; O 118: 1.17 2.49 1.90; O 164: -1.93 0.29 -3.00; In 4: 2.99 1.61 1.33; Ga 60: -2.49 1.74 -2.05; Ga 48: -3.07 1.82 0.99; Ga 37: -0.07 -2.04 -3.09; O 78: -1.73 3.28 -1.23; Ga 23: 0.88 -3.87 0.38", "O": "atom 115", "is": "the most changed O within 4 Å", "neighbours_(and_how_many_O_each_metal_has)": "Ga at 1.84 Å (4 O), Ga at 1.89 Å (4 O), Ga at 1.95 Å (5 O)", "from_the_defect_Å": 2.71, "in_the_perfect_film": "Ga at 1.88 Å (4 O), Ga at 1.89 Å (5 O), Ga at 1.91 Å (5 O)", "moved_from_there_Å": 0.11, "initial-state_shift_in_r²SCAN_eV": 1.08, "of_which_the_change_from_the_perfect_film_eV": 0.45, "absorption_in_the_perfect_film": {"cross-section_in_Mb_at_every_0.5_eV_from_528_eV": {"r²SCAN, whole hole": "0.00 0.00 0.00 0.00 0.00 0.00 0.00 0.01 0.03 0.10 0.27 0.58 1.07 1.50 1.46 1.11 0.89 0.79 0.69 0.64 0.64 0.62 0.60 0.62 0.56 0.52 0.51 0.49 0.48 0.50 0.45 0.37 0.31 0.32 0.37 0.43 0.46 0.47 0.47 0.48 0.44", "r²SCAN, half a hole": "0.00 0.00 0.00 0.00 0.00 0.00 0.00 0.01 0.05 0.13 0.24 0.39 0.66 1.08 1.43 1.35 1.18 1.06 0.93 0.83 0.77 0.76 0.81 0.77 0.72 0.69 0.63 0.60 0.63 0.63 0.55 0.44 0.38 0.41 0.46 0.50 0.52 0.53 0.56 0.55 0.48", "LAK, whole hole": "0.00 0.00 0.00 0.00 0.00 0.00 0.00 0.01 0.04 0.11 0.28 0.60 1.09 1.49 1.41 1.08 0.88 0.78 0.67 0.61 0.60 0.57 0.56 0.58 0.54 0.49 0.49 0.47 0.46 0.47 0.45 0.37 0.32 0.31 0.36 0.41 0.45 0.46 0.46 0.46 0.43"}, "peaks_in_eV_(and_Mb)": {"r²SCAN, whole hole": "534.7 (1.54)", "r²SCAN, half a hole": "535.1 (1.45), 539.0 (0.81), 547.2 (0.56)", "LAK, whole hole": "534.6 (1.52)"}, "edge_eV": {"r²SCAN, whole hole": 532.95, "r²SCAN, half a hole": 533.04, "LAK, whole hole": 532.93}, "mean_energy_eV": {"r²SCAN, whole hole": 539.01, "r²SCAN, half a hole": 539.39, "LAK, whole hole": 538.97}}, "absorption_with_the_defect": {"cross-section_in_Mb_at_every_0.5_eV_from_528_eV": {"r²SCAN, whole hole": "0.00 0.00 0.00 0.00 0.00 0.00 0.00 0.00 0.01 0.05 0.22 0.63 1.19 1.56 1.48 1.20 1.00 0.87 0.76 0.70 0.61 0.51 0.48 0.50 0.48 0.44 0.42 0.42 0.41 0.40 0.38 0.35 0.35 0.35 0.34 0.37 0.42 0.45 0.44 0.45 0.47", "r²SCAN, half a hole": "0.00 0.00 0.00 0.00 0.00 0.00 0.00 0.00 0.02 0.08 0.24 0.48 0.76 1.06 1.39 1.51 1.34 1.16 1.11 1.00 0.82 0.68 0.66 0.66 0.61 0.57 0.54 0.51 0.50 0.49 0.44 0.44 0.43 0.39 0.41 0.45 0.48 0.48 0.48 0.51 0.52", "LAK, whole hole": "0.00 0.00 0.00 0.00 0.00 0.00 0.00 0.00 0.01 0.06 0.23 0.66 1.23 1.57 1.43 1.15 1.00 0.86 0.71 0.65 0.57 0.48 0.43 0.46 0.46 0.43 0.41 0.41 0.39 0.38 0.37 0.34 0.35 0.35 0.34 0.36 0.41 0.43 0.43 0.43 0.45"}, "peaks_in_eV_(and_Mb)": {"r²SCAN, whole hole": "534.6 (1.59)", "r²SCAN, half a hole": "535.4 (1.51)", "LAK, whole hole": "534.6 (1.58)"}, "edge_eV": {"r²SCAN, whole hole": 533.06, "r²SCAN, half a hole": 533.02, "LAK, whole hole": 533.03}, "mean_energy_eV": {"r²SCAN, whole hole": 538.79, "r²SCAN, half a hole": 539.12, "LAK, whole hole": 538.74}}, "change_from_the_perfect_film_eV": {"edge": {"r²SCAN, whole hole": 0.1, "r²SCAN, half a hole": -0.02, "LAK, whole hole": 0.11}, "mean energy": {"r²SCAN, whole hole": -0.22, "r²SCAN, half a hole": -0.27, "LAK, whole hole": -0.23}}, "run_times": ["r²SCAN ground state, with core levels and field gradients, in VASP, 2 runs (179 to 180 atoms): 736 to 749 s each on 16 vCPUs (AMD EPYC).", "r²SCAN single point with a core hole, and its absorption at that density, in VASP, 2 runs (179 to 180 atoms): 3,016 to 3,266 s each on 16 vCPUs (AMD EPYC, Intel Xeon).", "r²SCAN single point with half a core hole, and its absorption at that density, in VASP, 2 runs (179 to 180 atoms): 1,714 to 2,277 s each on 16 vCPUs (AMD EPYC, Intel Xeon).", "LAK single point with a core hole, and its absorption at that density, in VASP, 2 runs (179 to 180 atoms): 2,362 to 2,499 s each on 16 vCPUs (AMD EPYC, Intel Xeon).", "LAK ground state, with core levels and field gradients, in VASP, 2 runs (179 to 180 atoms): 806 to 1,014 s each on 16 vCPUs (AMD EPYC)."]}